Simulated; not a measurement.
{"formula": "Rb2ZnH4", "space_group": "Pnma", "property": "elastic stiffness", "method": {"name": "r²SCAN, from the stresses under strains of about 1% with the atoms relaxed, at 0 K", "program": "dft", "known_error": "In our tests of r²SCAN on semiconductors and insulators without moments, the bulk modulus was typically 6% from the measured one (167 crystals), and the shear modulus 4%, mostly too high (57)."}, "notes": ["The constants are the independent ones, in Voigt's notation, with x along a and y in the plane of a and b.", "The first three moduli are a polycrystal's, as Hill's means of Reuss's and Voigt's bounds, and they give the sound speeds and the Debye temperature. The hydrostatic bulk modulus is a single crystal's, in the limit of zero pressure. The minimum conductivity is Cahill's estimate of what vibrations alone would carry in the same solid fully disordered, at high temperature, and isn't the crystal's.", "An elastically stable crystal can still have unstable vibrations.", "The remaining notes are on the crystal's structure and ground state.", "The gap in r²SCAN is typically 20 to 30% too narrow, by our tests."], "structure": {"cell": {"a": 8.142, "b": 5.997, "c": 10.55}, "sites": [["Rb", "4c", 0.0172, 0.25, 0.185], ["Rb", "4c", 0.3407, 0.25, 0.9045], ["Zn", "4c", 0.2578, 0.25, 0.5825], ["H", "4c", 0.1949, 0.25, 0.4337], ["H", "4c", 0.459, 0.25, 0.5937], ["H", "8d", 0.1835, 0.0261, 0.652]], "relaxed_in": "r²SCAN", "starting_structure": "a calculated one from the Materials Project"}, "values": {"bulk_modulus_GPa": 17.1, "shear_modulus_GPa": 11.4, "young_modulus_GPa": 27.9, "poisson_ratio": 0.23, "elastically_stable": true, "elastic_constants_GPa": {"C11": 27.8, "C12": 10.0, "C13": 11.2, "C22": 33.9, "C23": 9.0, "C33": 31.5, "C44": 12.1, "C55": 12.2, "C66": 12.0}, "density_g_per_cm3": 3.1, "hydrostatic_bulk_modulus_GPa": 17.1, "bulk_modulus_bounds_GPa": [17.1, 17.1], "shear_modulus_bounds_GPa": [11.3, 11.5], "universal_anisotropy_index": 0.07, "bulk_over_shear_modulus": 1.5, "young_moduli_along_x_y_z_GPa": [22.3, 29.4, 26.2], "linear_compressibilities_along_x_y_z_per_TPa": [21.9, 18.0, 18.8], "longitudinal_sound_speed_km_per_s": 3.22, "transverse_sound_speed_km_per_s": 1.92, "mean_sound_speed_km_per_s": 2.12, "debye_temperature_K": 239, "minimum_lattice_thermal_conductivity_W_per_m_K": 0.56}, "ground_state": {"method": "r²SCAN", "program": "dft", "energy_above_hull_meV_per_atom": 0, "magnetic_order": "none"}, "run_times": {"this_property": ["r²SCAN relaxation in a fixed cell for the elastic constants, 7 runs (28 atoms, 54 k-points): from 14 s (3 steps) to 22 s (4 steps) on 16 vCPUs (AMD EPYC), summing to 1.9 min."]}}